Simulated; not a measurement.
{"step": "Mo((CH3)3CN)2* + O* → Mo(CH3C(CH2)(CH3)N)((CH3)3CN)* + OH*", "face": "Mo(110)", "about": "Part of a network of reactions for the thermal atomic layer deposition of Mo on itself. The slab was cut from the crystal at rev-vdW-DF2's lattice (a = 3.149 Å), and is 6.7 Å thick, with its lowest 50% of atoms held. In rev-vdW-DF2's tests of this slab with Cl, CO and an adatom, a finer k-mesh than the energies' moved an energy of adsorption by up to 0.03 eV (1.5%), a wider cell (where the site was the same) by 0.02 eV (0.8%), and more held layers by 0.02 eV (0.9%), where the percentages are of those energies' mean size. ", "method": "Plane-wave PAW DFT in our DFT code. rev-vdW-DF2 made the structures and vibrations, from starts that learned potentials proposed, and r²SCAN+rVV10, optB88-vdW and RPBE are single points on those structures. optB88-vdW is close kin to rev-vdW-DF2, so their agreement shows little, and RPBE has no dispersion, so it binds large fragments too weakly. A star marks what is adsorbed. Each fragment is alone in its cell on a clean face, where a film that grows is crowded and rough. Energies are electronic, with no zero-point energy unless they say so. The slab is Mo100, with its lowest 50 atoms held, in a cell of 1.75 nm² by 25 Å, with a dipole correction. Its k-mesh is 2×2 shifted for structures and 3×3 for energies, which are extrapolated from a Gaussian smearing of 0.2 eV. Each energy had a search for lower electronic states. rev-vdW-DF2's also tested for a magnet, and the other methods have spin only where it found one. Wavenumbers are with the slab held still, so by the reduced mass the stretch of a bond to one of its atoms is too low, by up to about half where that atom is much the lighter. Reactants and products are each at their lowest found, and apart, from runs that aren't among those timed here. Atoms count as bonded within 1.22 times the sum of their covalent radii plus 0.1 Å, and hollows of different stacking aren't told apart.", "search": "The learned potential PET-MAD began 18 scans and 40 guesses with the bonds half made, and refined the lowest, which it also tried at 24 other places. Another learned potential climbed from 32 copies of the lowest tops. DFT tried 4 of the lowest paths, and a lower one may exist. Moves between sites and conformers are taken to be faster than the step. One calculator jumped between all these structures, which is the likely cause of any warning on its trajectory's energy.", "known_errors": ["Against 15 barriers of small molecules on Ru, Rh, Ir and NiAl, derived from measurements (three are those of functionals that match molecular beams, one of them RPBE), the mean absolute error was 0.41 eV (46% of the mean size) in rev-vdW-DF2, 0.50 (55%) in r²SCAN+rVV10, 0.35 (39%) in optB88-vdW and 0.16 (18%) in RPBE. On average rev-vdW-DF2 put the 7 from the gas 0.56 eV (77%) too low, the 5 splittings on the surface 0.29 eV (31%) too low and the 3 recombinations 0.28 eV (22%) too high. In rev-vdW-DF2, 29 differences between them of over 0.2 eV (0.87 on average) were 58% off, and 86% had the right sign. So rev-vdW-DF2 missed our pass mark (0.2 eV and 25%, with differences under 50% off and 85% right in sign). RPBE met it. Trends between faces are barely tested. No measured case had a halogen, a precursor or a large ligand, or was on Mo or a silicide.", "In all 26 whole reactions that were checked against tabulated enthalpies (of metal halides, carbonyls and RuO₄), all four methods put the way from the gaseous precursor to the film too far uphill, by a mean 1.6 to 1.9 eV a molecule (47% to 57% of the mean size). Their spread doesn't show this error, and how it's shared among the steps is unknown.", "A random 162 steps were searched again on PET-MAD alone, about three times as hard and from another seed. In rev-vdW-DF2 its top was over 0.1 eV lower (about 14% of a typical barrier) in 24, and that much higher in 11. Only 10 of the lower ones were converged saddles that lead to the products, and those were at most 0.5 eV lower.", "As a test of the program alone, VASP made r²SCAN+rVV10 single points on the same structures for 1099 steps of smaller fragments without spin. Its barriers differed from our DFT code's by a mean 0.004 eV (0.6% of their mean size), and by at most 0.03."], "outcome": "The top is a saddle that was converged on DFT's forces, with a negative curvature along its mode. DFT relaxations from its two sides gave the structures before and after it. Those could stop at 0.05 eV/Å, so either may be a shelf and no true minimum.", "top_above_the_reactants_eV": {"rev-vdW-DF2": 1.35, "r²SCAN+rVV10": 1.4, "optB88-vdW": 1.42, "RPBE": 1.5, "range": "0.15 eV, 11% of their mean size (0.07 eV without RPBE)"}, "reaction_energy_eV": {"rev-vdW-DF2": 0.42, "r²SCAN+rVV10": 0.42, "optB88-vdW": 0.5, "RPBE": 0.58, "range": "0.16 eV, 33% of their mean size (0.08 eV without RPBE)", "signs": "agree"}, "rates": {"about": "By transition-state theory, at kT/h over the highest in free energy of the top and the two sides, with no tunnelling, diffusion or count of equivalent paths. Where two fragments meet, a constant is per site, and is to be multiplied by both coverages. The adsorbate's atoms vibrate harmonically on a rigid slab, with imaginary modes and those under 50 cm⁻¹ raised to that, which understates the entropy of what is loosely bound.", "°C": [200, 300, 400], "forward": {"rev-vdW-DF2_zero_point_change_to_the_top_eV": -0.14, "rev-vdW-DF2_prefactor_over_the_top_at_300_°C_per_s": "3.4e+12", "log10_rate_constant_per_s": {"rev-vdW-DF2": [-0.4, 1.9, 3.5], "r²SCAN+rVV10": [-0.9, 1.5, 3.2], "optB88-vdW": [-1.1, 1.3, 3.0], "RPBE": [-2.0, 0.6, 2.4], "range": [1.6, 1.3, 1.1], "range_without_RPBE": [0.7, 0.6, 0.5]}}, "backward": {"rev-vdW-DF2_zero_point_change_to_the_top_eV": -0.11, "rev-vdW-DF2_prefactor_over_the_top_at_300_°C_per_s": "9.6e+12", "log10_rate_constant_per_s": {"rev-vdW-DF2": [4.2, 5.7, 6.8], "r²SCAN+rVV10": [3.7, 5.4, 6.5], "optB88-vdW": [4.3, 5.8, 6.9], "RPBE": [4.3, 5.9, 6.9], "range": [0.6, 0.5, 0.4], "range_without_RPBE": [0.6, 0.4, 0.4]}}}, "in_rev-vdW-DF2": {"apart": {"Mo((CH3)3CN)2*": "Mo to 4 Mo; N to 3 Mo (×2)", "O*": "O to 3 Mo", "Mo(CH3C(CH2)(CH3)N)((CH3)3CN)*": "Mo to 4 Mo; C to 2 Mo; H to 1 Mo; N to 3 Mo (×2)", "OH*": "O to 3 Mo"}, "along_the_path": {"before": {"eV_against_the_top_on_the_structures_mesh": -1.28, "parting_C2–H3_Å": 1.11, "forming_H3–O30_Å": 2.56, "bonded": "Mo to 4 Mo; N to 3 Mo (×2); O to 3 Mo"}, "top": {"eV_against_the_top_on_the_structures_mesh": 0.0, "parting_C2–H3_Å": 1.63, "forming_H3–O30_Å": 1.1, "bonded": "Mo to 4 Mo; C to 1 Mo; N to 3 Mo (×2); O to 3 Mo"}, "after": {"eV_against_the_top_on_the_structures_mesh": -0.26, "parting_C2–H3_Å": 3.0, "forming_H3–O30_Å": 0.97, "bonded": "Mo to 4 Mo; C to 1 Mo; N to 3 Mo (×2); O to 3 Mo"}}, "at_the_top": {"bonds_to_the_slab_Å": {"Mo1–Mo(s)": [2.4, 2.52, 2.82, 2.94], "C2–Mo(s)": [2.31], "N15–Mo(s)": [2.12, 2.17, 2.35], "N29–Mo(s)": [2.07, 2.12, 2.14], "O30–Mo(s)": [2.14, 2.18, 2.19]}, "own_bonds_Å": {"C2–C6": 1.52, "C6–C7": 1.54, "C6–C11": 1.53, "Mo1–N15": 2.09, "C6–N15": 1.52, "Mo1–C16": 2.53, "Mo1–H17": 2.14, "Mo1–H18": 2.15, "C16–C20": 1.54, "C20–C21": 1.53, "C20–C25": 1.53, "C20–N29": 1.48}, "bader_charge_e": -2.6, "bader_charges_e": {"Mo1": 0.39, "C2": -0.41, "C6": 0.31, "C7": 0.0, "C11": 0.01, "N15": -1.23, "C16": -0.08, "C20": 0.36, "C21": 0.0, "C25": 0.01, "N29": -1.22, "O30": -1.2}, "work_function_eV": {"clean": 4.84, "with_it": 3.82}, "d_band_centre_of_the_bonded_atoms_when_clean_eV": -0.2, "largest_move_of_a_slab_atom_Å": 0.24, "wavenumbers_cm-1": "494i 64 70 82 96 123 137 161 170 202 208 219 227 238 249 254 256 266 280 303 308 328 357 377 394 403 453 454 485 494 520 532 551 571 611 769 771 839 873 897 906 917 919 932 963 965 983 998 1041 1069 1119 1139 1181 1185 1205 1226 1260 1335 1337 1340 1360 1361 1388 1408 1415 1415 1423 1429 1434 1436 1437 1507 1594 2618 2752 2835 2869 2907 2913 2916 2924 2964 2966 2982 2984 2995 2996 2999 3006 3008", "structure_Å": "Mo1 0.00 0.00 1.90; C2 -0.21 4.27 2.48; H3 -1.47 5.06 1.82; H4 -0.60 4.96 3.25; H5 0.87 4.49 2.44; C6 -0.45 2.81 2.86; C7 0.64 2.32 3.83; H8 0.65 2.96 4.73; H9 0.45 1.29 4.18; H10 1.63 2.36 3.36; C11 -1.83 2.61 3.49; H12 -1.90 3.15 4.44; H13 -2.03 1.54 3.68; H14 -2.63 2.97 2.82; N15 -0.37 2.03 1.56; C16 0.75 -1.86 3.43; H17 -0.25 -1.87 2.91; H18 1.37 -0.94 3.28; H19 0.54 -1.93 4.51; C20 1.57 -3.05 2.88; C21 0.92 -4.36 3.34; H22 1.48 -5.22 2.95; H23 0.91 -4.42 4.44; H24 -0.12 -4.43 2.98; C25 3.00 -2.96 3.42; H26 3.00 -3.00 4.53; H27 3.61 -3.80 3.05; H28 3.49 -2.03 3.10; N29 1.57 -2.95 1.40; O30 -2.30 5.62 1.38; Mo(s) -0.94 -1.16 0.03; Mo(s) -1.81 1.46 0.12; Mo(s) 1.85 -1.22 0.16; Mo(s) 1.06 1.37 0.07; Mo(s) 0.12 3.90 0.23; Mo(s) 0.10 -3.73 0.09; Mo(s) 2.88 -3.79 0.03; Mo(s) -2.74 3.98 0.02; Mo(s) -3.66 6.57 0.01; Mo(s) -0.84 6.53 0.01"}}, "notes": ["Whatever has over nine atoms other than H is in a wider cell than the rest. Each energy is taken against its own cell's clean slab."], "doubts": ["Some of these results are doubtful; see the notes after them."], "notes_on_the_results": {"doubts": ["Mo((CH3)3CN)2* has a ligand that touches its Mo only by another atom than the usual N, which is 3.46 Å away.", "Mo(CH3C(CH2)(CH3)N)((CH3)3CN)* has a ligand that touches its Mo only by another atom than the usual N, which is 3.43 Å away."]}, "run_times": ["a search for a fragment's poses with the learned potential PET-MAD (129 atoms): 545 s on 16 vCPUs (AMD EPYC).", "a search for a step's saddles with the learned potential PET-MAD (130 atoms): 2,836 s on 16 vCPUs (AMD EPYC).", "rev-vdW-DF2 search for a saddle and its ends in our DFT code, with the learned potential PET-MAD choosing the steps, 2 runs (130 atoms): 1,362 to 2,140 s each on 16 vCPUs (AMD EPYC).", "rev-vdW-DF2 relaxation of a slab in our DFT code (100 atoms): 112 s on 16 vCPUs (AMD EPYC).", "rev-vdW-DF2 single point on a slab in our DFT code, with a search for lower electronic states, 3 runs (100 to 130 atoms): 64 to 967 s each on 16 vCPUs (AMD EPYC).", "r²SCAN+rVV10 single point on a slab in our DFT code, with a search for lower electronic states, 2 runs (100 to 130 atoms): 253 to 430 s each on 16 vCPUs (AMD EPYC).", "optB88-vdW single point on a slab in our DFT code, with a search for lower electronic states, 2 runs (100 to 130 atoms): 78 to 134 s each on 16 vCPUs (AMD EPYC).", "RPBE single point on a slab in our DFT code, with a search for lower electronic states, 2 runs (100 to 130 atoms): 63 to 101 s each on 16 vCPUs (AMD EPYC).", "searches for saddles and their ends with a learned potential, and not DFT (130 atoms): 22 s on one shared H100.", "rev-vdW-DF2 force constants of an adsorbate by finite differences in our DFT code, 5 runs (130 atoms): 1,640 to 1,970 s each on 16 vCPUs (AMD EPYC, Intel Xeon)."]}